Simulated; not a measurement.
{"material": "YPb2", "space_group": "Cmcm (63)", "method": "Plane-wave PAW DFT in our DFT code, on a perfect, fully ordered crystal, which may really be disordered, or stable only at another pressure or temperature. The main method, r²SCAN, relaxed it at 0 K within its space group, and searched its primitive cell for a lower electronic or magnetic state. Its Fermi surface is in r²SCAN, PBEsol, LAK (the meta-GGA of Lebeda, Aschebrock and Kümmel), HSE06 and r²SCAN with spin–orbit coupling, all from that structure and any moments, with no further search. Spin–orbit coupling is left out unless it's named. The interpolated bands were cut into sheets at a row of energies, for a thermal mean at 295 K, and Chambers's formula was summed over the electrons' semiclassical orbits on them, without magnetic breakdown. Except in any section on phonons, the scattering isn't calculated. Every state is assumed to have either the same mean free path λ or the same relaxation time, whose size then cancels from the weak-field Hall coefficient.", "definitions": "The Hall tensor R is that of E = (R B) × J, and is negative for electrons. Its mean is a third of its trace. The Hall density is 1/|eR|, from that mean, and counts the carriers only for a single round pocket. ρλ is the resistivity times an equal path, and its mean is that of the mean conductivity. The Hall mobility is the size of the mean R over the mean resistivity, so in an anisotropic metal it mixes directions. It's left out where the anisotropy is extreme, or puts it above the mobility for every choice of axes. The ballistic conductance is per area of the named plane. x lies along a, y in the plane of a and b, and z at right angles to both.", "tests": "Our tests, as shares of a Hall tensor's largest component (or of 0.5e-10 m³/C, if that is more), for assumed scattering: in the main method, finer meshes and sheets moved about 4,000 metals' tensors at 0 K by a median 0.3%, about one in 100 by over 10%, and the worst by 56%. Our own sum over the triangles stands in for the orbits where the usual sheets failed, where ρλ differs over tenfold between directions, or where the tensors at 0 and 295 K lie very far apart. In PBEsol, VASP with BoltzTraP2 repeated 131 cells of up to 8 atoms within a median 2.5% for equal paths and 5% for equal times, though a tenth were over about 20% off, and the worst 73%. The finer settings moved the mean transverse magnetoresistance at 100 T nm by a median 0.3% of itself and up to 20%, where it's over 0.001%. HSE06's k-mesh is twice as coarse as the others', and neither it nor the phonons' meshes were tested.", "lab_check": "Our Hall coefficients missed their lab check, which was fixed beforehand for equal paths. In 15 nonmagnetic compounds at room temperature, two of them silicides and none an aluminide, the main method's differed from the measured ones by a median 59%, with one sign wrong, and 5 of 14 elements' signs were wrong too. For equal times the compounds' differed by 57%, with no sign wrong. With the phonons' own scattering they differed by 39%, with no sign wrong, in the 14 that gave a value. Most of the measurements are of films or were read off figures, and three doubtful ones were left out. Other studies of three of our worst misses, which we looked for only afterwards, differ from those used by up to tenfold and lie nearer to ours, so these figures may overstate our errors up to twofold.", "doubts": ["Some of these results are doubtful; see the notes after them."], "with_the_phonons'_scattering": "Its phonons weren't calculated, so its stability is unchecked too.", "Hall_coefficient_at_295_K_for_assumed_scattering_1e-10_m3_C": {"r²SCAN": {"equal_mean_free_paths": {"field along a": -0.327, "field along b": -0.865, "field along c": 0.305, "mean": -0.296}, "equal_relaxation_times": {"field along a": -0.96, "field along b": -1.92, "field along c": -2.82, "mean": -1.9}}, "PBEsol": {"equal_mean_free_paths": {"field along a": -0.532, "field along b": -1.02, "field along c": 0.345, "mean": -0.402}, "equal_relaxation_times": {"field along a": -0.853, "field along b": -1.93, "field along c": -2.71, "mean": -1.83}}, "LAK": {"equal_mean_free_paths": {"field along a": -0.289, "field along b": -0.719, "field along c": 0.112, "mean": -0.299}, "equal_relaxation_times": {"field along a": -1.08, "field along b": -1.83, "field along c": -2.7, "mean": -1.87}}, "HSE06": {"equal_mean_free_paths": {"field along a": -0.305, "field along b": -0.852, "field along c": 0.154, "mean": -0.334}, "equal_relaxation_times": {"field along a": -0.878, "field along b": -1.79, "field along c": -2.65, "mean": -1.77}}, "r²SCAN with spin–orbit coupling": {"equal_mean_free_paths": {"field along a": 0.453, "field along b": 0.866, "field along c": 0.447, "mean": 0.589}, "equal_relaxation_times": {"field along a": -0.9, "field along b": -0.316, "field along c": -1.5, "mean": -0.905}}}, "its_mean_for_equal_paths": {"sign": "The methods disagree on its sign.", "range_across_methods_1e-10_m3_C": 0.991, "as_percent_of_their_mean_size": 260.0, "equal_times_give_the_opposite_sign_in": ["r²SCAN with spin–orbit coupling"]}, "from_that_mean": {"r²SCAN": {"sign": "as of electrons", "Hall_density_1e22_per_cm3": 21.1, "Hall_density_per_atom": 6.02, "Hall_mobility_for_each_nm_of_path_cm2_V_s": 0.194}, "PBEsol": {"sign": "as of electrons", "Hall_density_1e22_per_cm3": 15.5, "Hall_density_per_atom": 4.43, "Hall_mobility_for_each_nm_of_path_cm2_V_s": 0.265}, "LAK": {"sign": "as of electrons", "Hall_density_1e22_per_cm3": 20.9, "Hall_density_per_atom": 5.96, "Hall_mobility_for_each_nm_of_path_cm2_V_s": 0.193}, "HSE06": {"sign": "as of electrons", "Hall_density_1e22_per_cm3": 18.7, "Hall_density_per_atom": 5.33, "Hall_mobility_for_each_nm_of_path_cm2_V_s": 0.22}}, "by_band_in_r²SCAN_for_equal_paths": {"about": "The bands near the Fermi level, upwards in energy, but for those with next to no part. Two that a screw axis sticks together on a face of the zone count as one.", "bands": [{"percent_of_the_conductivity": 13.3, "part_of_the_mean_Hall_coefficient_1e-10_m3_C": 2.25}, {"percent_of_the_conductivity": 86.7, "part_of_the_mean_Hall_coefficient_1e-10_m3_C": -2.54}]}, "magnetoresistance": {"about": "The rise of the resistivity in a field, in % and to no finer than 0.001, for equal paths. It depends only on the field times the path. A mean is over fields and currents along x, y and z. These values have no lab check.", "transverse_mean": {"r²SCAN": {"100 T nm": 2.8, "1000 T nm": 59.0}, "PBEsol": {"100 T nm": 2.8, "1000 T nm": 60.0}, "LAK": {"100 T nm": 2.7, "1000 T nm": 58.0}, "HSE06": {"100 T nm": 2.9, "1000 T nm": 60.0}, "r²SCAN with spin–orbit coupling": {"100 T nm": 2.0, "1000 T nm": 52.0}}, "longitudinal_mean": {"r²SCAN": {"100 T nm": 1.5, "1000 T nm": 28.0}, "PBEsol": {"100 T nm": 1.4, "1000 T nm": 27.0}, "LAK": {"100 T nm": 1.4, "1000 T nm": 27.0}, "HSE06": {"100 T nm": 1.5, "1000 T nm": 28.0}, "r²SCAN with spin–orbit coupling": {"100 T nm": 1.0, "1000 T nm": 23.0}}, "in_r²SCAN_at_100_T_nm": {"field along x": {"current along x": 1.5, "current along y": 3.2, "current along z": 2.4}, "field along y": {"current along x": 3.4, "current along y": 1.5, "current along z": 2.5}, "field along z": {"current along x": 2.5, "current along y": 3.0, "current along z": 1.4}}}, "Fermi_surface": {"r²SCAN": {"rho_lambda_1e-16_ohm_m2": {"along a": 17.1, "along b": 19.4, "along c": 11.5, "mean": 15.2}, "mean_speed_1e5_m_s": 8.71, "ballistic_conductance_1e15_S_m2": {"(001)": 0.594, "(100)": 0.466, "(010)": 0.401, "(110)": 0.463, "(101)": 0.516, "(011)": 0.588, "(111)": 0.512}}, "PBEsol": {"rho_lambda_1e-16_ohm_m2": {"along a": 17.3, "along b": 19.2, "along c": 11.4, "mean": 15.2}, "mean_speed_1e5_m_s": 8.0, "ballistic_conductance_1e15_S_m2": {"(001)": 0.598, "(100)": 0.465, "(010)": 0.406, "(110)": 0.462, "(101)": 0.518, "(011)": 0.59, "(111)": 0.514}}, "LAK": {"rho_lambda_1e-16_ohm_m2": {"along a": 17.2, "along b": 20.2, "along c": 11.6, "mean": 15.5}, "mean_speed_1e5_m_s": 8.8, "ballistic_conductance_1e15_S_m2": {"(001)": 0.586, "(100)": 0.463, "(010)": 0.389, "(110)": 0.459, "(101)": 0.51, "(011)": 0.579, "(111)": 0.506}}, "HSE06": {"rho_lambda_1e-16_ohm_m2": {"along a": 17.3, "along b": 19.3, "along c": 11.4, "mean": 15.2}, "mean_speed_1e5_m_s": 9.65, "ballistic_conductance_1e15_S_m2": {"(001)": 0.6, "(100)": 0.463, "(010)": 0.402, "(110)": 0.461, "(101)": 0.518, "(011)": 0.593, "(111)": 0.514}}, "r²SCAN with spin–orbit coupling": {"rho_lambda_1e-16_ohm_m2": {"along a": 17.5, "along b": 22.1, "along c": 14.0, "mean": 17.3}, "mean_speed_1e5_m_s": 6.34, "ballistic_conductance_1e15_S_m2": {"(001)": 0.496, "(100)": 0.441, "(010)": 0.354, "(110)": 0.437, "(101)": 0.453, "(011)": 0.495, "(111)": 0.449}}}, "at_0_K": {"Hall_coefficient_1e-10_m3_C": {"r²SCAN": {"equal_mean_free_paths": {"field along a": -0.619, "field along b": -0.995, "field along c": 0.224, "mean": -0.463}, "equal_relaxation_times": {"field along a": -1.03, "field along b": -1.97, "field along c": -2.84, "mean": -1.95}}}, "largest_change_of_a_component_with_finer_meshes_and_sheets_in_r²SCAN": {"equal_mean_free_paths": {"1e-10_m3_C": 0.002, "percent_of_the_largest_component": 0.2}, "equal_relaxation_times": {"1e-10_m3_C": 0.003, "percent_of_the_largest_component": 0.1}}}, "copper_calculated_likewise": {"Hall_coefficient_at_295_K_1e-10_m3_C": {"with_the_phonons'_scattering": {"r²SCAN": -0.399, "PBEsol": -0.389, "RPBE": -0.477}, "equal_mean_free_paths": {"r²SCAN": -0.357, "PBEsol": -0.358, "LAK": -0.35, "HSE06": -0.375}, "equal_relaxation_times": {"r²SCAN": -0.452, "PBEsol": -0.453, "LAK": -0.444, "HSE06": -0.472}}, "transverse_magnetoresistance_at_100_T_nm_percent": {"r²SCAN": 0.027, "PBEsol": 0.027, "LAK": 0.027, "HSE06": 0.028}}, "structure_in_r²SCAN": {"conventional_cell": {"lengths_A": [4.5284, 16.8517, 4.4871], "angles_deg": [90.0, 90.0, 90.0]}, "primitive_vectors_A": [[2.2642, -8.4258, 0.0], [2.2642, 8.4258, 0.0], [0.0, 0.0, 4.4871]], "fractional_sites": [["Y", 0.903, 0.097, 0.25], ["Y", 0.097, 0.903, 0.75], ["Pb", 0.5659, 0.4341, 0.25], ["Pb", 0.4341, 0.5659, 0.75], ["Pb", 0.2517, 0.7483, 0.25], ["Pb", 0.7483, 0.2517, 0.75]]}, "notes_on_the_results": {"doubts": ["In HSE06 the program warned of a possible lower state, with a gap or unpaired spins, though true metals can get that warning too. None was searched for.", "For a field along at least one axis, the Hall coefficient's sign depends on the scattering.", "In r²SCAN its bands' parts of the mean Hall coefficient for equal paths nearly cancel, so unequal scattering could change even its sign."]}, "run_times": ["r²SCAN relaxation of the crystal, with a search for lower electronic states, in our DFT code (6 atoms): 295 s on 32 vCPUs (AMD EPYC 9755).", "r²SCAN Fermi sheets at 295 K, with their orbits in a magnetic field, in our DFT code (6 atoms): 192 s on 16 vCPUs (AMD EPYC).", "r²SCAN Fermi sheets at 0 K, with their orbits in a magnetic field, in our DFT code, 2 runs (6 atoms): 48 to 88 s each on 16 vCPUs (Intel Xeon).", "PBEsol Fermi sheets at 295 K, with their orbits in a magnetic field, in our DFT code (6 atoms): 333 s on 16 vCPUs (Intel Xeon).", "LAK Fermi sheets at 295 K, with their orbits in a magnetic field, in our DFT code (6 atoms): 152 s on 16 vCPUs (AMD EPYC).", "HSE06 Fermi sheets at 295 K, with their orbits in a magnetic field, in our DFT code (6 atoms): 449 s on 16 vCPUs (Intel Xeon).", "r²SCAN with spin–orbit coupling Fermi sheets at 295 K, with their orbits in a magnetic field, in our DFT code (6 atoms): 250 s on 16 vCPUs (Intel Xeon)."]}